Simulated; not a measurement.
{"formula": "Ba2ZnMoO6", "space_group": "Fm-3m", "property": "point defect", "of": {"defect": "F on O's site"}, "method": {"name": "r²SCAN supercell at one k-point, searched from several starting structures in PBEsol, relaxed in VASP, given its energies by single points in our DFT code, corrected for its size, and set against HSE06's band edges", "program": "VASP 6.6.1 for the supercells' structures, with our DFT code for their energies, our DFT code for the band edges and the permittivity, and pydefect 0.10.1 for the correction", "known_error": "Twenty donors' levels were 0.15 eV from measured ones on average, but the seven deeper than 0.1 eV were 0.4 off and the worst 1.4; formation energies were 0.5 eV off for Schottky and Frenkel pairs, nearly all in halides, and a like calculation of neutral oxygen vacancies was 0.8 eV off. All those tests but the oxygen vacancies' had VASP's energies for the supercells, and not our DFT code's. The cells weren't relaxed again in our DFT code, which would usually change the energies only slightly. A capture's relaxation and emission peak are more sensitive to that."}, "notes": ["Charges from +1 to −1 were calculated, in a supercell of 60 atoms whose images lie 9.9 Å apart. There, at one mean-value k-point, away from Γ, VASP relaxed ten defect structures with PBEsol, and then, with r²SCAN, the best at each charge that the defect held. A relaxation stops, often at its first step in the second functional, once it is predicted to gain under 4 meV more in the first or 8 meV in the second, and that gain is counted. One that runs out of steps may have up to 50 meV left. The size correction (after Kumagai and Oba) uses a static permittivity of 39.", "Only the nearest neighbours are listed, so longer bonds may be left out. In such a compound of Mo, HSE06's gap may be too wide as well as too narrow, and the levels' depths err with it. The edges' error also passes into the formation energies of charged states, and of those with a shallow or localised carrier.", "The remaining notes are on the crystal's structure and ground state.", "The gap in r²SCAN is typically 20 to 30% too narrow, by our tests."], "caution": "Some of these results are doubtful; see the notes after them.", "structure": {"cell": {"a": 8.111}, "sites": [["Ba", "8c", 0.25, 0.25, 0.25], ["Zn", "4a", 0, 0, 0], ["Mo", "4b", 0.5, 0.5, 0.5], ["O", "24e", 0.2626, 0, 0]], "relaxed_in": "r²SCAN", "starting_structure": "a calculated one from the Materials Cloud three-dimensional crystals database, as copied in the data set Massive Atomic Diversity"}, "values": {"host_band_gap_eV": 3.62, "stable_charges": [1, 0], "further_charges_may_be_stable": true, "transition_levels": [{"charges": "+1/0", "above_valence_band_eV": 2.93, "below_conduction_band_eV": 0.69, "kind": "electron localised at the defect"}], "formation_energy_with_fermi_level_at_valence_band_top_eV": {"+1": -2.58, "0": 0.35}, "formation_energy_with_fermi_level_in_mid_gap_eV": -0.77, "growth_for_these_energies": {"favours_the_defect": "most", "chemical_potentials_from_elements_at_0_K_eV": {"F": -4.86, "O": -3.26}, "in_equilibrium_with": ["solid ZnO from the Materials Project", "solid BaF₂ from the Materials Project", "solid BaZn₁₃ from the Materials Project", "solid BaMoO₄ from the Materials Project"]}, "unpaired_electrons": {"+1": 0, "0": 1}, "capture_of_a_carrier": {"charge_before": 0, "captures": "hole", "zero_phonon_line_eV": 2.93, "relaxation_energy_eV": 0.88, "mean_phonon_energy_meV": 71, "huang_rhys_factor": 12.4, "classical_barrier_to_nonradiative_capture_eV": 1.18, "emission_peak_if_radiative_eV": 2.05, "emission_width_at_300_K_eV": 0.63}}, "ground_state": {"method": "r²SCAN", "program": "our DFT code", "energy_above_hull_meV_per_atom": 0, "magnetic_order": "none"}, "notes_on_the_results": {"notes": ["Aligned by the mean electrostatic potential, HSE06's valence-band top lies 0.79 eV below r²SCAN's, and its conduction-band bottom 0.24 eV above r²SCAN's, whose gap is 2.59 eV with the supercell's settings. Unless it is said below, a deep level stays put while those edges move, so its depth changes by that edge's shift.", "The formation energies and levels are from single points in our DFT code with r²SCAN, at the same k-point, on the structures that VASP relaxed: the perfect cell's and the defect's at a charge of +1, and also as the trapped electron distorts it. The elements' energies are our DFT code's too, as the chemical potentials are. The structures, the spins, the orbitals that decide which states count and the relaxation that follows a capture are VASP's. So are r²SCAN's own gap and band edges above, and the energy by which the perfect crystal traps a carrier, which therefore compares only roughly with the energies here.", "At the level (+1/0) the electron is localised on a single Mo (one with 1 F and 5 O neighbours). Its energy is taken from the orbital that it fills, in the distorted cell with that orbital empty, since r²SCAN would spread it out, and moves with the conduction-band bottom from r²SCAN to HSE06. It isn't known whether the defect can turn negative, since no starting structure put a second electron into the first one's distortion.", "At a charge of +1, it has 1 Zn at 2.17 Å, 1 Mo at 2.23 Å and 4 Ba at 2.87 Å, where O had 1 Mo at 1.93 Å, 1 Zn at 2.13 Å and 4 Ba at 2.87 Å. At a charge of 0 the defect has the localised electron. 69% of its orbital is on one Mo, with 25% in all on three O nearby. The Mo's 5 bonds to O, of 1.79 to 1.89 Å, lengthen by between 0.00 and 0.10 Å, and its bond to F, of 2.23 Å, shortens by 0.02 Å.", "At a charge of 0 the defect can capture a hole from the valence-band top, which frees 2.93 eV. The atoms then move, by 1.9 amu^½ Å in mass-weighted distance, and give 0.88 eV to phonons, so the emission peaks at 2.05 eV. Of that relaxation, 0.33 eV is the correction for the cell's size, mostly for the ions' polarisation beyond it. The motion and its forces are only those within the cell. By the forces that set off that motion, the phonons' mean energy is 71 meV, and so the Huang–Rhys factor is 12. That makes the band 0.59 eV wide at half its height in the cold, and 0.63 eV at 300 K. The two states' parabolas cross 1.2 eV up, which is the classical barrier to capture without light. Any error in HSE06's gap passes into these energies. Stiff modes rule the phonons' mean energy, so the Huang–Rhys factor is a lower bound. The hole is taken from its band's edge, though by this method it first traps itself in this crystal, by 0.49 eV, which would lower the zero-phonon line by as much. In our tests in GaN, this method's emission peaks were 0.15 to 0.9 eV too low.", "At a charge of −1 the extra electrons spread widely from each of the search's usual starting structures that settled in PBEsol, whose conduction band lies too low. A DX centre isn't ruled out.", "By this method an electron also traps itself in the perfect crystal, by 0.36 eV, so no more than the rest of its depth binds it to the defect.", "F₂ and O₂ are taken as no richer than at 1000 K and 1 bar, and all else is at 0 K. With the Fermi level less than 2.58 eV above the valence-band top its energy is below zero, so it would form until it had pushed the Fermi level back. The supercell's shape and volume were held, and the strain around this F reaches its images, so the formation energies may be too high or too low."]}, "run_times": {"this_property": ["Our DFT code, r²SCAN single point, 4 runs: from 4 s (10 atoms, 4×4×4 k-mesh) to 16 s (60 atoms, 1 k-point) on 4 vCPUs (Intel Xeon), summing to 50 s.", "Our DFT code, HSE06 single point with band energies (10 atoms, 4×4×4 k-mesh, bands at 2 k-points): 24 s on 16 vCPUs (AMD EPYC).", "Our DFT code, r²SCAN single point with band energies, 2 runs (10 atoms, 5×5×5 k-mesh): 4 s (bands at 4 k-points) and 5 s (bands at 16 k-points) on 4 vCPUs.", "Our DFT code, r²SCAN DFPT Γ-point phonons, permittivity and Born charges with their ground state (10 atoms, 5×5×5 k-mesh, further k-points of its own for the field's response): 19 s on 16 vCPUs (AMD EPYC).", "pydefect, finite-size charge corrections, 13 runs: 2 to 4 s each on 4 vCPUs, summing to 28 s.", "Its runs, timed or not, include those on the perfect crystal, and any on an element, but not those behind its hull of competing phases."]}}